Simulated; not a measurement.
{"formula": "BaRuO3", "space_group": "Pm-3m", "property": "Bader charges", "method": {"name": "r²SCAN, with Bader's analysis of the density", "program": "our DFT code", "known_error": "In our tests on over 100 crystals, our DFT code's and VASP's mean charges of an element differed by 0.01 e in the median, and by about 0.3 e at most, in perchlorates, where our DFT code's match a calculation with all the electrons."}, "notes": ["A Bader charge is not an oxidation state: in a salt it's usually smaller, and in an alloy it also counts how the atoms share the space.", "Our own script averages the atoms' charges, and gives any maximum of the density on a bond between two like atoms of a non-metal or metalloid to those atoms.", "Electrons between the atoms, as in an electride, count as an atom's unless the density has a maximum there.", "The remaining notes are on the crystal's structure and ground state.", "Without a U, r²SCAN can turn an insulating oxide or halide with moments into a metal.", "r²SCAN can give a metal moments that are too large, or that the real one lacks, and can choose the wrong order."], "caution": "The crystal's structure or ground state is in some doubt; see the notes after the results.", "structure": {"cell": {"a": 4.02}, "sites": [["Ba", "1a", 0, 0, 0], ["Ru", "1b", 0.5, 0.5, 0.5], ["O", "3c", 0, 0.5, 0.5]], "relaxed_in": "r²SCAN", "starting_structure": "a calculated one from the Open Quantum Materials Database"}, "values": {"mean_charges_e": {"Ba": 1.59, "Ru": 1.82, "O": -1.14}, "mean_basin_volumes_Å3": {"Ba": 20.4, "Ru": 10.5, "O": 11.3}}, "ground_state": {"method": "r²SCAN", "program": "our DFT code", "energy_above_hull_meV_per_atom": 32, "magnetic_order": "ferromagnetic"}, "notes_on_the_results": {"notes": ["The remaining notes are on the crystal's structure and ground state.", "The crystal's relaxation began in space group Pnma with 20 atoms in the primitive cell, and ended within 0.03 Å of the higher symmetry of space group Pm-3m.", "The crystal lies 32 meV per atom above another structure of this formula, one from the Materials Project in space group P6_3/mmc.", "The ground state leaves out spin–orbit coupling, which is strong on Ru, and can change or remove the moments, and with them the order and any gap."]}, "run_times": {"this_property": ["Our DFT code, r²SCAN single point with Bader charges (20 atoms, 392 k-points, spin-polarised): 41 s on 16 vCPUs (AMD EPYC)."]}}